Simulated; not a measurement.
{"formula": "Ba3In2O6", "space_group": "I4/mmm", "property": "point defect", "of": {"defect": "Sn on In's site"}, "method": {"name": "r²SCAN supercell at one k-point, searched from several starting structures in PBEsol, corrected for its size, and set against HSE06's band edges", "program": "VASP 6.6.1, with our DFT code for the band edges and the permittivity, and pydefect 0.10.1 for the correction", "known_error": "Twenty donors' levels were 0.15 eV from measured ones on average, but the seven deeper than 0.1 eV were 0.4 off and the worst 1.4; formation energies were 0.5 eV off for Schottky and Frenkel pairs, nearly all in halides, and a like calculation of neutral oxygen vacancies was 0.8 eV off."}, "notes": ["Charges from +1 to −1 were calculated, in a supercell of 99 atoms whose images lie 12.6 Å apart. There, at one mean-value k-point, away from Γ, VASP relaxed eight defect structures with PBEsol, and then, with r²SCAN, the best at each charge that the defect held. A relaxation stops, often at its first step in the second functional, once it is predicted to gain under 4 meV more in the first or 8 meV in the second, and that gain is counted. One that runs out of steps may have up to 50 meV left. The size correction (after Kumagai and Oba) uses a static permittivity of 17 to 25 by axis.", "Only the nearest neighbours are listed, so longer bonds may be left out.", "The remaining notes are on the crystal's structure and ground state.", "The gap of an oxide of Zn, Cd, In or tetravalent Sn in r²SCAN is often half the real one."], "caution": "Some of these results are doubtful; see the notes after them.", "structure": {"cell": {"a": 4.203, "c": 21.653}, "sites": [["Ba", "2a", 0, 0, 0], ["Ba", "4e", 0, 0, 0.1831], ["In", "4e", 0, 0, 0.3977], ["O", "4e", 0, 0, 0.3016], ["O", "8g", 0, 0.5, 0.084]], "relaxed_in": "r²SCAN", "starting_structure": "a measured one from the Crystallography Open Database"}, "values": {"host_band_gap_eV": 2.1, "stable_charges": [1, 0], "transition_levels": [{"charges": "+1/0", "above_valence_band_eV": 2.09, "below_conduction_band_eV": 0.01, "kind": "shallow donor"}], "formation_energy_with_fermi_level_at_valence_band_top_eV": {"+1": -1.52, "0": 0.57}, "formation_energy_with_fermi_level_in_mid_gap_eV": -0.47, "growth_for_these_energies": {"favours_the_defect": "most", "chemical_potentials_from_elements_at_0_K_eV": {"Sn": -0.6, "In": -0.01}, "in_equilibrium_with": ["solid BaIn₇ (structure by analogy)", "solid BaIn₂O₄ from OQMD", "solid Ba₂SnO₄ from the Materials Project"]}}, "ground_state": {"method": "r²SCAN", "program": "our DFT code", "energy_above_hull_meV_per_atom": 0, "magnetic_order": "none"}, "notes_on_the_results": {"notes": ["Aligned by the mean electrostatic potential, HSE06's valence-band top lies 0.57 eV below r²SCAN's, and its conduction-band bottom 0.19 eV above r²SCAN's, whose gap is 1.33 eV with the supercell's settings. Unless it is said below, a deep level stays put while those edges move, so its depth changes by that edge's shift.", "The level (+1/0) is shallow: no deeper state of its electron was found by a search that began in PBEsol, and a hydrogen-like model with a calculated band mass of 0.37 free-electron masses binds it by roughly 0.01 eV.", "At a charge of +1, it has 5 O at 1.99 to 2.05 Å, where In had 5 O at 2.08 to 2.14 Å.", "At a charge of −1 the extra electrons spread widely from each of the search's usual starting structures that settled in PBEsol, whose conduction band lies too low. So four distorted starting structures were relaxed again at a k-point where that band lies 0.74 eV higher. The lowest structure that kept those electrons localised gave no such state back at the usual k-point, with its atoms held. A DX centre isn't ruled out.", "O₂ is taken as no richer than at 1000 K and 1 bar, and all else is at 0 K. With the Fermi level less than 1.52 eV above the valence-band top its energy is below zero, so it would form until it had pushed the Fermi level back."]}, "run_times": {"this_property": ["Our DFT code, r²SCAN single point (11 atoms, 64 k-points): 6 s on 4 vCPUs (AMD EPYC).", "Our DFT code, HSE06 single point with band energies (11 atoms, 147 k-points, bands at 2 k-points): 84 s on 16 vCPUs (AMD EPYC).", "Our DFT code, r²SCAN single point with band energies (11 atoms, 147 k-points, bands at 4 k-points): 22 s on 4 vCPUs (Intel Xeon).", "Our DFT code, r²SCAN DFPT Γ-point phonons, permittivity and Born charges with their ground state (11 atoms, 100 k-points, further k-points of its own for the field's response): 35 s on 16 vCPUs (AMD EPYC).", "pydefect, finite-size charge corrections, 9 runs: 2 to 3 s each on 4 vCPUs, summing to 21 s.", "Its runs, timed or not, include those on the perfect crystal, and any on an element, but not those behind its hull of competing phases."]}}